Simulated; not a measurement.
{"formula": "Ba2OF2", "space_group": "P4_2/mcm", "property": "Bader charges", "method": {"name": "r²SCAN, with Bader's analysis of the density", "program": "our DFT code", "known_error": "In our tests on over 100 crystals, our DFT code's and VASP's mean charges of an element differed by 0.01 e in the median, and by about 0.3 e at most, in perchlorates, where our DFT code's match a calculation with all the electrons."}, "notes": ["A Bader charge is not an oxidation state: in a salt it's usually smaller, and in an alloy it also counts how the atoms share the space.", "Our own script averages the atoms' charges, and gives any maximum of the density on a bond between two like atoms of a non-metal or metalloid to those atoms.", "The remaining notes are on the crystal's structure and ground state.", "The gap in r²SCAN is typically 20 to 30% too narrow, by our tests."], "values": {"mean_charges_e": {"Ba": 1.57, "O": -1.39, "F": -0.88}, "mean_basin_volumes_Å3": {"Ba": 28.2, "O": 17.3, "F": 18.4}}, "structure": {"cell": {"a": 6.295, "c": 6.29}, "sites": [["Ba", "4i", 0.2121, 0.2121, 0], ["O", "2b", 0, 0, 0.25], ["F", "4e", 0, 0.5, 0.25]], "relaxed_in": "r²SCAN", "starting_structure": "a calculated one from the Open Quantum Materials Database"}, "ground_state": {"method": "r²SCAN", "program": "our DFT code", "energy_above_hull_meV_per_atom": 100, "magnetic_order": "none"}, "notes_on_the_results": {"notes": ["The basins leave out 11% of the cell, where the density is under 0.001 electrons per bohr³.", "The remaining notes are on the crystal's structure and ground state.", "The crystal's relaxation began in space group P4_2/nmc with 20 atoms in the primitive cell, and ended within 0.03 Å of the higher symmetry of space group P4_2/mcm.", "Another structure of this formula, one from Alexandria in space group Ibam, lies 25 meV per atom below the crystal."]}, "run_times": {"this_property": ["Our DFT code, r²SCAN single point with Bader charges (10 atoms, 150 k-points): 11 s on 4 vCPUs (AMD EPYC)."]}}